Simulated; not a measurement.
{"formula": "Ba4AlP4", "space_group": "P4_2/nmc", "property": "orbital make-up of the electronic states", "method": {"name": "r²SCAN+rVV10, with Löwdin's projections of the states", "program": "our DFT code", "known_error": "In our tests on 61 crystals, our DFT code and VASP agreed within 0.05 eV on a centre and 1 point on a share nine times in ten, but another choice of orbitals often changes a share by 10 to 60% of itself, and typically moves a centre by 0.1 eV, or by 0.3 for an early metal's d and 0.7 for a metal's p."}, "notes": ["Our DFT code projects the states on free atoms' orbitals, made orthogonal by Löwdin's method, and our own script averages over energy, so counts and shares are approximate.", "A shell's centre is the mean energy of the middle 80% of its filled states, over all its element's atoms, and its marks are the means around their 10% and 90% points. Its count includes its share of the bonds, so a formally empty shell has one too.", "Energies are from the Fermi level, and states are counted down to −17 eV. A shell may have gaps between its marks, so its centre is a mean and needn't be a level. Weight in a distant band can pull a mark far out, and the centre too.", "Densities of states are of both spins, and are converged to about 5%, except beside narrow peaks and in dips. Those at the Fermi level are averaged over about 0.1 eV, so beside a steep edge they take in its tail.", "The rest of the states lies in shells that aren't named, such as most elements' outer s, or in no orbital, as between the atoms. Most metals' empty p shells aren't projected on, so their neighbours' counts and shares take in part of that weight.", "The empty d shell of Ba is projected on for the shares, and not for the counts.", "The d shell of Ba is wide enough to take in part of the neighbours' states, so its weight at the Fermi level can be too high.", "These states are calculated without spin–orbit coupling, which would split Ba 5p."], "caution": "The crystal's structure or ground state is in some doubt; see the notes after the results.", "values": {"filled_shells": {"Ba 5p": {"electrons_per_atom": 6.0, "centre_eV": -12.83, "lower_mark_eV": -13.2, "upper_mark_eV": -12.2}, "Al 3p": {"electrons_per_atom": 2.0, "centre_eV": null, "lower_mark_eV": null, "upper_mark_eV": -1.7}, "P 3p": {"electrons_per_atom": 4.6, "centre_eV": -1.15, "lower_mark_eV": -2.9, "upper_mark_eV": -0.2}}, "states_at_the_fermi_level_per_eV_per_atom": 0.78, "mean_states_per_eV_per_atom_in_ranges_from_the_fermi_level": {"−1.5 to 0 eV": 1.07, "−0.3 to 0 eV": 1.14, "0 to 0.3 eV": 0.37, "0 to 1.5 eV": 0.1}, "shares_at_the_fermi_level_percent": {"P 3p": 80, "Ba 5d": 15, "the rest": 5}, "states_at_the_fermi_level_per_eV_per_atom_of_its_element": {"Ba 5d": 0.26, "Al 3p": 0.009, "P 3p": 1.41}}, "structure": {"origin_choice": 2, "cell": {"a": 9.174, "c": 6.706}, "sites": [["Ba", "8g", 0.25, 0.02, 0.5676], ["Al", "2a", 0.75, 0.25, 0.75], ["P", "8g", 0.25, 0.5287, 0.0561]], "relaxed_in": "r²SCAN+rVV10", "starting_structure": "a calculated one from the Alexandria database"}, "ground_state": {"method": "r²SCAN+rVV10", "program": "our DFT code", "energy_above_hull_meV_per_atom": 94, "magnetic_order": "ferromagnetic", "kind_of_order_is_decided_in_this_method": false}, "notes_on_the_results": {"notes": ["Part of Al 3p lies far down, among the s bands, which pull its lower mark down to −10.9 eV, and can pull its centre too, which comes out at −4.92 eV, so neither is given as a value.", "Within 1.5 eV of the Fermi level the density of states, per eV and atom and averaged over about 0.1 eV, is highest (1.33) at −0.35 eV. It stays above half of that from −1.53 to +0.03 eV, which reaches beyond those 1.5 eV. Unaveraged, it is under 0.002, as in a gap or a very light band, from about +0.39 to +1.09 eV.", "The remaining notes are on the crystal's structure and ground state.", "The magnetic order is undecided, since the lowest states are too close to rank with confidence. DFT often gives a metal weak moments that the real one lacks, so this one's may not be real."]}, "run_times": {"this_property": ["Our DFT code, r²SCAN+rVV10 single point with density of states, 2 runs (18 atoms, 96 k-points, 490-point k-mesh for the density of states, spin-polarised): 1.8 to 2.1 min each on 16 vCPUs (AMD EPYC).", "Of these, the runs added for the analysis of the shells (methods run: r²SCAN+rVV10) used 28 vCPU-minutes.", "Of these, the runs added for the analysis of the Fermi level (methods run: r²SCAN+rVV10) used 34 vCPU-minutes.", "A calculation may also rest on runs that weren't added for it."]}}